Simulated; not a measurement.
{"formula": "AuSn", "space_group": "P2_1/m", "property": "Raman spectrum", "method": {"name": "harmonic modes at Γ, from force constants by perturbation theory in r²SCAN", "program": "The DFT code, with our own scripts for the modes and their symmetries", "known_error": "In our tests on 8 metals, half of 23 measured Raman lines were met within 2.1%, but three were 13 to 15% off."}, "notes": ["The lines' areas aren't calculated.", "The k-points can move a metal's low modes far: in our tests a denser mesh raised one by half in one metal, and made a large imaginary one real in another.", "The values leave out spin–orbit coupling."], "caution": "Some of these results are doubtful; see the notes after them.", "values": {"lines_allowed_by_symmetry": 6, "strongest_line_cm-1": null, "strongest_line_percent_of_area": null, "strongest_line_efficiency_1e-9_per_cm_per_sr": null, "total_efficiency_1e-9_per_cm_per_sr": null, "lines": [{"frequency_cm-1": 30, "symmetry": "Bg", "kinetic_energy_and_motion": "Au 68%, Sn 32%"}, {"frequency_cm-1": 42, "symmetry": "Ag", "kinetic_energy_and_motion": "Au 70%, Sn 30%"}, {"frequency_cm-1": 55, "symmetry": "Ag", "kinetic_energy_and_motion": "Au 79%, Sn 21%"}, {"frequency_cm-1": 102, "symmetry": "Bg", "kinetic_energy_and_motion": "Sn 68%, Au 32%"}, {"frequency_cm-1": 114, "symmetry": "Ag", "kinetic_energy_and_motion": "Sn 79%, Au 21%"}, {"frequency_cm-1": 139, "symmetry": "Ag", "kinetic_energy_and_motion": "Sn 70%, Au 30%"}], "optical_modes_by_where_symmetry_allows_them": {"Raman": "4Ag + 2Bg", "infrared": "Au + 2Bu"}}, "structure": {"cell": {"a": 4.292, "b": 3.77, "c": 5.617, "beta": 103.13}, "sites": [["Au", "2e", 0.1748, 0.25, 0.2002], ["Sn", "2e", 0.3073, 0.25, 0.7134]], "relaxed_in": "r²SCAN", "starting_structure": "a calculated one from the Alexandria database"}, "ground_state": {"method": "r²SCAN", "program": "dft", "energy_above_hull_meV_per_atom": 34, "magnetic_order": "none"}, "notes_on_the_results": {"notes": ["In r²SCAN the crystal has no gap, so any laser would be in resonance.", "A separate calculation of its harmonic spectrum, by frozen waves, found no imaginary mode at its own wavevectors.", "The remaining notes are on the crystal's structure and ground state.", "The crystal lies 34 meV per atom above another structure of this formula, a measured one (COD 1510301) in space group P6_3/mmc."]}, "run_times": {"this_property": ["r²SCAN DFPT Γ-point phonons with their ground state (4 atoms, 2,288 k-points): 14 min on 16 vCPUs (Intel Xeon)."]}}